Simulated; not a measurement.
{"series": "Ions by the loss of I from SnBrₙI2, in the gas", "what_changes": "the number of Br ligands, n", "about": "These values are gathered from the members' own records, and the series may have further members that aren't given here. A pair of members is compared in the methods that have both. The methods disagree on it if two put it in opposite orders, each by more than any stated margin, and it's otherwise too close to tell if one is within that margin. Signs are counted likewise. A percentage is null where the mean size is within the margin. Agreement between methods doesn't show that they're right.", "quantities": [{"quantity": "the threshold at 0 K of dissociative attachment, with the electron on what is lost, in eV", "methods_and_checks": ["A threshold is the least energy that an electron has to bring for the parts at rest, with no barrier or resonance calculated, and a negative one means that the step gives out energy. Single points in PySCF, in a triple-zeta basis with diffuse functions (quadruple zeta for CCSD(T)), on ωB97X-D3(BJ) structures, with a shared spin–orbit shift and, unless the value is vertical, zero-point energy. A member may never have been made. Each ion has the lowest form that any start reached. Other isomers weren't searched for, and may lie lower. Thresholds of attachment aren't checked against measurements."], "members": [{"member": "e⁻ + SnI2 → SnI + I⁻", "ωB97M-V": -0.41, "PBE0-D3(BJ)": -0.28, "r²SCAN-D4": -0.34, "B2GP-PLYP-D3(BJ)": -0.21, "CCSD(T)": -0.38}, {"member": "e⁻ + SnBrI2 → SnBrI + I⁻", "ωB97M-V": -2.04, "PBE0-D3(BJ)": -1.89, "r²SCAN-D4": -1.89, "B2GP-PLYP-D3(BJ)": -1.96, "CCSD(T)": -2.07}], "agreement": {"margin": 0.05, "all methods": {"on_each_member's_sign": {"agree": 2, "disagree": 0}, "on_each_pair's_order": {"agree": 1, "disagree": 0}}, "PBE0-D3(BJ) against ωB97M-V": {"on_each_member's_sign": {"agree": 2, "disagree": 0}, "on_each_pair's_order": {"agree": 1, "disagree": 0}, "mean_difference": 0.14, "mean_absolute_difference_as_percent_of_the_mean_size": 11.4, "mean_absolute_difference_in_changes_between_members_as_percent_of_their_mean_size": 1.2}, "r²SCAN-D4 against ωB97M-V": {"on_each_member's_sign": {"agree": 2, "disagree": 0}, "on_each_pair's_order": {"agree": 1, "disagree": 0}, "mean_difference": 0.11, "mean_absolute_difference_as_percent_of_the_mean_size": 9.0, "mean_absolute_difference_in_changes_between_members_as_percent_of_their_mean_size": 4.9}, "B2GP-PLYP-D3(BJ) against ωB97M-V": {"on_each_member's_sign": {"agree": 2, "disagree": 0}, "on_each_pair's_order": {"agree": 1, "disagree": 0}, "mean_difference": 0.14, "mean_absolute_difference_as_percent_of_the_mean_size": 11.4, "mean_absolute_difference_in_changes_between_members_as_percent_of_their_mean_size": 7.4}, "CCSD(T) against ωB97M-V": {"on_each_member's_sign": {"agree": 2, "disagree": 0}, "on_each_pair's_order": {"agree": 1, "disagree": 0}, "mean_difference": 0.0, "mean_absolute_difference_as_percent_of_the_mean_size": 2.4, "mean_absolute_difference_in_changes_between_members_as_percent_of_their_mean_size": 3.7}}}, {"quantity": "the threshold at 0 K of dissociative ionisation, in eV", "methods_and_checks": ["A threshold is the least energy that an electron has to bring for the parts at rest, with no barrier or resonance calculated, and a negative one means that the step gives out energy. Single points in PySCF, in a triple-zeta basis with diffuse functions (quadruple zeta for CCSD(T)), on ωB97X-D3(BJ) structures, with a shared spin–orbit shift and, unless the value is vertical, zero-point energy. A member may never have been made. Each ion has the lowest form that any start reached. Other isomers weren't searched for, and may lie lower. The check that follows covers only the members that are marked as within it. On 16 measured thresholds of dissociative ionisation (of halomethanes, three hydrides and three carbonyls), ωB97M-V is off by a mean of 0.25 eV (2.1%), which passes the limit of 3% that was set beforehand, as do its trends."], "members": [{"member": "e⁻ + SnI2 → SnI⁺ + I + 2 e⁻", "ωB97M-V": 9.54, "PBE0-D3(BJ)": 9.71, "r²SCAN-D4": 9.73, "B2GP-PLYP-D3(BJ)": 9.64, "CCSD(T)": 9.54}, {"member": "e⁻ + SnBrI2 → SnBrI⁺ + I + 2 e⁻", "ωB97M-V": 9.92, "PBE0-D3(BJ)": 10.02, "r²SCAN-D4": 10.07, "B2GP-PLYP-D3(BJ)": 9.94, "CCSD(T)": 9.95}], "agreement": {"margin": 0.05, "all methods": {"on_each_member's_sign": {"agree": 2, "disagree": 0}, "on_each_pair's_order": {"agree": 1, "disagree": 0}}, "PBE0-D3(BJ) against ωB97M-V": {"on_each_member's_sign": {"agree": 2, "disagree": 0}, "on_each_pair's_order": {"agree": 1, "disagree": 0}, "mean_difference": 0.135, "mean_absolute_difference_as_percent_of_the_mean_size": 1.4, "mean_absolute_difference_in_changes_between_members_as_percent_of_their_mean_size": 18.4}, "r²SCAN-D4 against ωB97M-V": {"on_each_member's_sign": {"agree": 2, "disagree": 0}, "on_each_pair's_order": {"agree": 1, "disagree": 0}, "mean_difference": 0.17, "mean_absolute_difference_as_percent_of_the_mean_size": 1.7, "mean_absolute_difference_in_changes_between_members_as_percent_of_their_mean_size": 10.5}, "B2GP-PLYP-D3(BJ) against ωB97M-V": {"on_each_member's_sign": {"agree": 2, "disagree": 0}, "on_each_pair's_order": {"agree": 1, "disagree": 0}, "mean_difference": 0.06, "mean_absolute_difference_as_percent_of_the_mean_size": 0.6, "mean_absolute_difference_in_changes_between_members_as_percent_of_their_mean_size": 21.1}, "CCSD(T) against ωB97M-V": {"on_each_member's_sign": {"agree": 2, "disagree": 0}, "on_each_pair's_order": {"agree": 1, "disagree": 0}, "mean_difference": 0.015, "mean_absolute_difference_as_percent_of_the_mean_size": 0.2, "mean_absolute_difference_in_changes_between_members_as_percent_of_their_mean_size": 7.9}}}, {"quantity": "the threshold at 0 K of dissociative attachment, with the electron on what remains, in eV", "methods_and_checks": ["A threshold is the least energy that an electron has to bring for the parts at rest, with no barrier or resonance calculated, and a negative one means that the step gives out energy. Single points in PySCF, in a triple-zeta basis with diffuse functions (quadruple zeta for CCSD(T)), on ωB97X-D3(BJ) structures, with a shared spin–orbit shift and, unless the value is vertical, zero-point energy. A member may never have been made. Each ion has the lowest form that any start reached. Other isomers weren't searched for, and may lie lower. Thresholds of attachment aren't checked against measurements."], "members": [{"member": "e⁻ + SnI2 → SnI⁻ + I", "ωB97M-V": 1.04, "PBE0-D3(BJ)": 1.16, "r²SCAN-D4": 1.08, "B2GP-PLYP-D3(BJ)": 1.26, "CCSD(T)": 1.03}, {"member": "e⁻ + SnBrI2 → SnBrI⁻ + I", "ωB97M-V": -0.96, "PBE0-D3(BJ)": -0.75, "r²SCAN-D4": -0.75, "B2GP-PLYP-D3(BJ)": -0.81, "CCSD(T)": -0.95}], "agreement": {"margin": 0.05, "all methods": {"on_each_member's_sign": {"agree": 2, "disagree": 0}, "on_each_pair's_order": {"agree": 1, "disagree": 0}}, "PBE0-D3(BJ) against ωB97M-V": {"on_each_member's_sign": {"agree": 2, "disagree": 0}, "on_each_pair's_order": {"agree": 1, "disagree": 0}, "mean_difference": 0.165, "mean_absolute_difference_as_percent_of_the_mean_size": 16.5, "mean_absolute_difference_in_changes_between_members_as_percent_of_their_mean_size": 4.5}, "r²SCAN-D4 against ωB97M-V": {"on_each_member's_sign": {"agree": 2, "disagree": 0}, "on_each_pair's_order": {"agree": 1, "disagree": 0}, "mean_difference": 0.125, "mean_absolute_difference_as_percent_of_the_mean_size": 12.5, "mean_absolute_difference_in_changes_between_members_as_percent_of_their_mean_size": 8.5}, "B2GP-PLYP-D3(BJ) against ωB97M-V": {"on_each_member's_sign": {"agree": 2, "disagree": 0}, "on_each_pair's_order": {"agree": 1, "disagree": 0}, "mean_difference": 0.185, "mean_absolute_difference_as_percent_of_the_mean_size": 18.5, "mean_absolute_difference_in_changes_between_members_as_percent_of_their_mean_size": 3.5}, "CCSD(T) against ωB97M-V": {"on_each_member's_sign": {"agree": 2, "disagree": 0}, "on_each_pair's_order": {"agree": 1, "disagree": 0}, "mean_difference": 0.0, "mean_absolute_difference_as_percent_of_the_mean_size": 1.0, "mean_absolute_difference_in_changes_between_members_as_percent_of_their_mean_size": 1.0}}}]}